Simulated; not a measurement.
{"material": "Gd on Ga₂AsSb(001)", "family": "semiconductors under one contact", "design": {"semiconductor": "Ga2AsSb", "face": "(001)", "contact": "Gd"}, "name": "Gd on Ga₂AsSb(001)", "semiconductor": "Ga2AsSb", "semiconductor_face": "(001)", "contact": "Gd", "contact_structure": "hcp", "contact_space_group": "P6_3/mmc", "spin": "none, so any magnetic order is left out", "terminating_element": null, "segregated_element": null, "method": "Periodic cells of alternating semiconductor and contact, each with two interfaces and its own orientation of the contact, which takes the strain. The learned potential PET-MAD chose each cell's endings and arrangement. Our DFT code then relaxed all but the semiconductor's middle in r²SCAN (PAW, 480 eV). A barrier joins r²SCAN's Fermi level to the bulk's HSE06 band edges through the electrostatic potential in that middle, with spin–orbit coupling in the valence edge. It and the interface energy are means of the cell's two interfaces. The interface energy is against the bulk semiconductor and the strained contact, whose strain energy is the learned potential's, at the chemical potentials given, which are in the middle of any range that is left free, and against the pure element for any added atoms. That with no reservoir has each cell at the potentials that favour it least, of those that the two crystals allow with the difference between the two mixed elements held as given. A relaxation has settled once its forces are under 0.12 eV/Å and the next step promises under 0.03 eV, or once they are under 0.35 eV/Å and two steps have gained under 0.03 eV.", "check_against_measurements": {"summary": "The calculated electron barriers were compared with 84 published values, for cleanly laid metals and a few silicides on 16 semiconductors, and their difference between two semiconductors under one contact was 0.42 eV off (root mean square), or 0.38 eV without two partly finished cases. Diamond, SiC, GaN and ZnO were then set aside, as their barriers had been 0.6 to 1.2 eV off in separate checks of changing the contact, and on the other eleven it was 0.30 eV off, against 0.58 eV for predicting none, with barriers that were 0.16 eV too low on average, and nearly 0.4 eV on ZnS, ZnTe and CdTe. The difference between two contacts on one III–V crystal was worse than predicting none, and so was that between two nitrides or other such compounds on Si or Ge. On Ge, counting a later comparison, six of the seven contacts that were calculated under 0.35 eV measure 0.49 to 0.60. The ordered alloys, InAs, GaSb, AlSb, AlP, BP, BAs, BeTe, CdSe, the polar faces of CdS, compound contacts on any of these but Si and Ge, hole barriers, interface energies and the effect of changing the face are unchecked.", "properties": {"electron barrier": {"bar": "missed, with an error in a change of 0.42 eV, against a bar of 0.40 and 1.50 for predicting no change, once two partly finished cases are counted", "least_change_taken_as_resolved": "0.45 eV"}}, "failed": {"a barrier's change between two contacts on one III–V crystal": "an error in a change of 0.22 eV, against a bar of 0.40 and 0.17 for predicting no change", "a barrier's change between two nitrides or other such compounds on Si or Ge": "an error in a change of 0.36 eV, against a bar of 0.40 and 0.26 for predicting no change"}}, "known_limit": "Where our DFT code holds a lanthanide's 4f shell in the core, it uses pslibrary's PAW files with an added f projector. That projector was set by agreement with VASP, so a repeat in VASP isn't wholly independent.", "notes": ["arsenic's chemical potential is against its layers as r²SCAN relaxed them, which lie much further apart than in grey arsenic", "the 4f electrons of Gd are held in the core, as for a trivalent atom", "every interface is clean and at 0 K; the search lets the outer 3 to 4 Å of each crystal mix, which for a reactive metal can take up most or all of the contact, as that may be only 11 Å thick", "the search is short and can miss the lowest arrangement, and the barriers have no image lowering or band bending", "the k-mesh is shifted to leave out the zone's centre, so states at a band's very edge aren't sampled; a negative barrier means that the Fermi level lies in the band, and its size is rough", "VASP supplied the band edges' small steps from the k-mesh to the true extrema, and the spin–orbit shift", "the learned potential was given Y in place of Gd", "the two mixed elements' chemical potentials differ as the energies of formation of GaAs and GaSb do, or as nearly as the contact allows", "Ga₂AsSb is an ordered crystal, which stands for the alloy with equal parts", "a parent compound's calculated gap is 0.2 to 0.4 eV too narrow, so this crystal's is probably narrower than the real alloy's"], "caution": "Some of these results are doubtful; see the notes after them.", "electron_barrier_eV": -0.13, "hole_barrier_eV": 0.54, "hse06_band_gap_eV": 0.41, "interface_energy_J_per_m2": -3.25, "interface_energy_with_no_reservoir_J_per_m2": -3.13, "values_are": "means over the cells", "cells_without_a_result": 0, "barrier_standard_error_eV": 0.1, "barrier_standard_error_is": "from the 0.14 eV by which such a contact's cells usually scatter", "chemical_potentials_against_the_elements_eV": {"Ga": -0.2, "As": -0.63, "Sb": -0.2, "Gd": 0.0}, "cells": [{"contact_face": "(10-10)", "contact_strains_percent": [4.0, -3.4], "area_angstrom2": 104.6, "formula": "As32Ga48Gd48Sb24", "electron_barrier_eV": -0.15, "hole_barrier_eV": 0.56, "interface_energy_J_per_m2": -3.43, "rough_electron_barriers_at_the_semiconductors_upper_and_lower_faces_from_the_field_in_its_middle_eV": [-0.31, 0.02], "depth_of_the_deepest_atom_whose_bonding_differs_from_the_bulks_angstrom": 4.3, "k_mesh": [4, 2, 1], "largest_force_eV_per_angstrom": 0.065, "relaxation_settled": true, "thickest_mixed_layer_angstrom": 7.8, "contact_atoms": 48, "contact_atoms_over_3.6_angstrom_from_the_semiconductors": 5, "structure_from_the_learned_potential": {"lattice_angstrom": [[4.176, 4.176, 0.0], [-12.527, 12.527, 0.0], [1.296, 2.182, 39.157]], "species": ["Gd", "As", "As", "Gd", "Gd", "As", "Gd", "Ga", "Gd", "Gd", "Ga", "Gd", "As", "Gd", "Ga", "As", "As", "Gd", "Ga", "Ga", "Sb", "Gd", "Gd", "Gd", "Gd", "Gd", "Sb", "Sb", "Sb", "Sb", "Sb", "Ga", "Ga", "Ga", "Ga", "Ga", "Ga", "Ga", "As", "As", "As", "As", "As", "As", "Ga", "Ga", "Ga", "Ga", "Ga", "Ga", "Sb", "Sb", "Sb", "Sb", "Sb", "Sb", "Ga", "Ga", "Ga", "Ga", "Ga", "Ga", "As", "As", "As", "As", "As", "As", "Ga", "Ga", "Ga", "Ga", "Ga", "Ga", "Sb", "Sb", "Sb", "Sb", "Sb", "Sb", "Ga", "Ga", "Ga", "Ga", "Ga", "Ga", "As", "As", "As", "As", "As", "As", "Ga", "Ga", "Ga", "Ga", "Ga", "Ga", "Sb", "Sb", "Sb", "Sb", "Sb", "Sb", "Ga", "Ga", "Ga", "Ga", "Ga", "Ga", "Gd", "Gd", "Gd", "Gd", "Gd", "Gd", "As", "As", "Gd", "Gd", "Gd", "Gd", "As", "As", "As", "Gd", "As", "Gd", "As", "As", "Gd", "Gd", "Gd", "Gd", "Gd", "Gd", "Gd", "Gd", "Gd", "Gd", "Gd", "Gd", "Gd", "Gd", "Gd", "Gd", "Gd", "Gd", "Gd", "Gd", "Gd", "Gd"], "cartesian_positions_angstrom": [[-7.637, 16.185, -19.038], [0.492, 2.589, -17.153], [-6.908, 13.041, -18.742], [-1.273, 4.947, -17.269], [-5.592, 11.364, -16.405], [-7.552, 9.164, -16.346], [-2.79, 8.312, -15.876], [-4.397, 5.839, -16.271], [-8.621, 15.264, -13.657], [0.469, 7.376, -14.988], [2.133, 5.168, -13.788], [-9.256, 10.914, -14.914], [-10.702, 13.146, -13.944], [0.178, 2.938, -14.211], [-2.046, 5.741, -14.367], [-7.209, 13.072, -14.867], [-4.278, 9.976, -14.119], [-6.365, 7.894, -14.129], [-4.438, 5.727, -13.464], [-0.129, 5.602, -12.73], [-8.334, 9.788, -12.312], [-2.625, 8.294, -12.157], [-6.007, 11.638, -12.613], [1.944, 4.351, -10.902], [-9.987, 12.396, -11.261], [-2.506, 4.071, -11.629], [-0.045, 2.179, -10.432], [-4.673, 6.231, -10.577], [-8.156, 14.755, -10.538], [-4.592, 10.453, -10.147], [-0.459, 6.325, -10.166], [-7.414, 10.342, -9.897], [-8.14, 12.479, -8.826], [-8.311, 16.786, -8.667], [-4.317, 8.264, -8.685], [-0.106, 4.158, -8.575], [-4.052, 12.583, -8.629], [-4.233, 4.378, -8.669], [-6.196, 12.597, -7.29], [-10.357, 12.56, -7.393], [-2.154, 8.336, -7.335], [-6.258, 8.254, -7.161], [2.089, 4.194, -7.312], [-2.154, 4.184, -7.249], [-6.253, 10.448, -5.917], [-10.436, 10.472, -5.917], [-2.088, 6.3, -5.902], [-6.275, 6.191, -5.865], [-10.431, 14.6, -5.929], [2.08, 6.274, -5.892], [-4.176, 10.439, -4.326], [-8.351, 10.439, -4.326], [0.0, 6.264, -4.326], [-4.176, 6.264, -4.326], [-8.351, 14.615, -4.326], [0.0, 2.088, -4.326], [-8.351, 8.351, -2.748], [-8.351, 12.527, -2.748], [-4.176, 4.176, -2.748], [-4.176, 8.351, -2.748], [0.0, 0.0, -2.748], [0.0, 4.176, -2.748], [-6.264, 12.527, -1.374], [-10.439, 12.527, -1.374], [-2.088, 8.351, -1.374], [-6.264, 8.351, -1.374], [2.088, 4.176, -1.374], [-2.088, 4.176, -1.374], [-6.264, 10.439, 0.0], [-10.439, 10.439, 0.0], [-2.088, 6.264, 0.0], [-6.264, 6.264, 0.0], [-10.439, 14.615, 0.0], [2.088, 6.264, 0.0], [-4.176, 10.439, 1.579], [-8.351, 10.439, 1.579], [0.0, 6.264, 1.579], [-4.176, 6.264, 1.579], [-8.351, 14.615, 1.579], [0.0, 2.088, 1.579], [-8.351, 8.351, 3.158], [-8.351, 12.527, 3.158], [-4.176, 4.176, 3.158], [-4.176, 8.351, 3.158], [0.0, 0.0, 3.158], [0.0, 4.176, 3.158], [-6.264, 12.527, 4.531], [-10.439, 12.527, 4.531], [-2.088, 8.351, 4.531], [-6.264, 8.351, 4.531], [2.088, 4.176, 4.531], [-2.088, 4.176, 4.531], [-6.203, 10.394, 5.805], [-10.556, 10.486, 5.815], [-2.094, 6.272, 5.946], [-6.268, 6.266, 5.932], [-10.446, 14.617, 5.93], [2.175, 6.256, 5.954], [-8.38, 10.454, 7.216], [-4.221, 10.06, 7.542], [-8.356, 14.958, 7.569], [0.059, 6.226, 7.619], [-4.213, 6.32, 7.698], [0.104, 2.034, 7.769], [-5.055, 12.44, 8.289], [-7.604, 12.606, 8.445], [-4.168, 4.183, 9.412], [0.151, 4.169, 9.556], [-12.302, 12.572, 9.866], [-4.273, 8.232, 9.876], [-2.028, 6.246, 9.993], [-1.969, 2.128, 10.094], [-2.243, 10.404, 10.184], [-10.17, 14.598, 10.316], [-10.342, 10.343, 10.644], [-6.304, 10.453, 10.434], [-8.304, 8.349, 10.536], [-8.33, 12.467, 10.788], [-4.037, 4.204, 12.265], [0.169, 4.249, 12.506], [0.058, 0.329, 12.717], [-4.175, 8.096, 12.927], [-1.945, 6.2, 12.902], [-2.024, 2.293, 13.062], [-2.052, 10.144, 13.188], [-8.266, 8.153, 13.184], [2.18, 2.298, 13.44], [-8.369, 12.278, 13.532], [-6.265, 14.436, 13.536], [-6.136, 10.293, 13.272], [-1.933, 4.475, 15.419], [-8.289, 15.215, 15.433], [1.643, 5.306, 15.786], [-1.2, 7.843, 15.182], [-3.106, 10.417, 15.974], [-5.891, 12.978, 16.169], [-6.68, 9.512, 15.873], [-11.617, 14.417, 16.438], [-0.515, 4.391, 18.742], [-3.891, 7.24, 17.363], [-5.32, 10.357, 18.371], [-8.901, 12.039, 17.418], [2.702, 5.385, 19.352], [0.078, 7.759, 18.262], [-2.105, 9.98, 19.673], [-3.943, 13.142, 19.19], [-7.792, 15.345, 18.549], [-0.481, 2.951, 22.348], [-2.966, 6.212, 20.586], [-5.041, 9.32, 21.286], [-7.279, 12.539, 20.512], [-8.043, 16.001, 22.194]]}, "structure_relaxed_in_r2scan": {"lattice_angstrom": [[4.176, 4.176, 0.0], [-12.527, 12.527, 0.0], [1.318, 2.103, 39.152]], "species": ["Gd", "As", "As", "Gd", "Gd", "As", "Gd", "Ga", "Gd", "Gd", "Ga", "Gd", "As", "Gd", "Ga", "As", "As", "Gd", "Ga", "Ga", "Sb", "Gd", "Gd", "Gd", "Gd", "Gd", "Sb", "Sb", "Sb", "Sb", "Sb", "Ga", "Ga", "Ga", "Ga", "Ga", "Ga", "Ga", "As", "As", "As", "As", "As", "As", "Ga", "Ga", "Ga", "Ga", "Ga", "Ga", "Sb", "Sb", "Sb", "Sb", "Sb", "Sb", "Ga", "Ga", "Ga", "Ga", "Ga", "Ga", "As", "As", "As", "As", "As", "As", "Ga", "Ga", "Ga", "Ga", "Ga", "Ga", "Sb", "Sb", "Sb", "Sb", "Sb", "Sb", "Ga", "Ga", "Ga", "Ga", "Ga", "Ga", "As", "As", "As", "As", "As", "As", "Ga", "Ga", "Ga", "Ga", "Ga", "Ga", "Sb", "Sb", "Sb", "Sb", "Sb", "Sb", "Ga", "Ga", "Ga", "Ga", "Ga", "Ga", "Gd", "Gd", "Gd", "Gd", "Gd", "Gd", "As", "As", "Gd", "Gd", "Gd", "Gd", "As", "As", "As", "Gd", "As", "Gd", "As", "As", "Gd", "Gd", "Gd", "Gd", "Gd", "Gd", "Gd", "Gd", "Gd", "Gd", "Gd", "Gd", "Gd", "Gd", "Gd", "Gd", "Gd", "Gd", "Gd", "Gd", "Gd", "Gd"], "cartesian_positions_angstrom": [[-7.662, 16.235, -19.005], [0.374, 2.596, -17.215], [-6.879, 13.08, -18.725], [-1.308, 5.028, -17.321], [-5.521, 11.382, -16.411], [-7.524, 9.234, -16.328], [-2.846, 8.351, -15.867], [-4.448, 5.852, -16.277], [-8.632, 15.253, -13.696], [0.493, 7.382, -14.966], [2.095, 5.155, -13.826], [-9.222, 10.986, -14.9], [-10.716, 13.179, -13.898], [0.135, 2.956, -14.18], [-2.009, 5.756, -14.355], [-7.158, 13.124, -14.916], [-4.274, 10.05, -14.049], [-6.353, 7.945, -14.074], [-4.427, 5.729, -13.516], [-0.139, 5.628, -12.679], [-8.243, 9.833, -12.312], [-2.569, 8.273, -12.163], [-6.035, 11.806, -12.565], [1.917, 4.324, -10.896], [-10.025, 12.412, -11.222], [-2.504, 4.073, -11.562], [-0.055, 2.134, -10.488], [-4.699, 6.256, -10.615], [-8.12, 14.686, -10.557], [-4.664, 10.467, -10.115], [-0.509, 6.296, -10.13], [-7.43, 10.342, -9.841], [-8.13, 12.481, -8.77], [-8.294, 16.733, -8.687], [-4.315, 8.254, -8.705], [-0.126, 4.12, -8.578], [-4.072, 12.564, -8.608], [-4.24, 4.38, -8.697], [-6.182, 12.599, -7.246], [-10.344, 12.548, -7.38], [-2.156, 8.331, -7.343], [-6.245, 8.245, -7.154], [2.086, 4.166, -7.328], [-2.169, 4.153, -7.237], [-6.253, 10.435, -5.917], [-10.437, 10.484, -5.908], [-2.087, 6.283, -5.916], [-6.272, 6.17, -5.87], [-10.431, 14.596, -5.935], [2.078, 6.242, -5.9], [-4.176, 10.439, -4.326], [-8.351, 10.439, -4.326], [0.0, 6.264, -4.326], [-4.176, 6.264, -4.326], [-8.351, 14.615, -4.326], [0.0, 2.088, -4.326], [-8.351, 8.351, -2.748], [-8.351, 12.527, -2.748], [-4.176, 4.176, -2.748], [-4.176, 8.351, -2.748], [0.0, 0.0, -2.748], [0.0, 4.176, -2.748], [-6.264, 12.527, -1.374], [-10.439, 12.527, -1.374], [-2.088, 8.351, -1.374], [-6.264, 8.351, -1.374], [2.088, 4.176, -1.374], [-2.088, 4.176, -1.374], [-6.264, 10.439, 0.0], [-10.439, 10.439, 0.0], [-2.088, 6.264, 0.0], [-6.264, 6.264, 0.0], [-10.439, 14.615, 0.0], [2.088, 6.264, 0.0], [-4.176, 10.439, 1.579], [-8.351, 10.439, 1.579], [0.0, 6.264, 1.579], [-4.176, 6.264, 1.579], [-8.351, 14.615, 1.579], [0.0, 2.088, 1.579], [-8.351, 8.351, 3.158], [-8.351, 12.527, 3.158], [-4.176, 4.176, 3.158], [-4.176, 8.351, 3.158], [0.0, 0.0, 3.158], [0.0, 4.176, 3.158], [-6.264, 12.527, 4.531], [-10.439, 12.527, 4.531], [-2.088, 8.351, 4.531], [-6.264, 8.351, 4.531], [2.088, 4.176, 4.531], [-2.088, 4.176, 4.531], [-6.198, 10.386, 5.8], [-10.536, 10.496, 5.823], [-2.099, 6.269, 5.961], [-6.265, 6.267, 5.944], [-10.441, 14.622, 5.944], [2.166, 6.257, 5.965], [-8.361, 10.44, 7.236], [-4.23, 10.062, 7.52], [-8.334, 14.97, 7.559], [0.043, 6.214, 7.597], [-4.213, 6.321, 7.69], [0.089, 2.043, 7.723], [-5.058, 12.428, 8.316], [-7.64, 12.614, 8.45], [-4.185, 4.161, 9.389], [0.138, 4.163, 9.536], [-12.316, 12.562, 9.874], [-4.289, 8.175, 9.952], [-2.039, 6.234, 10.027], [-1.975, 2.103, 10.081], [-2.25, 10.362, 10.154], [-10.209, 14.582, 10.336], [-10.372, 10.33, 10.615], [-6.345, 10.4, 10.399], [-8.348, 8.3, 10.56], [-8.336, 12.44, 10.777], [-4.054, 4.179, 12.253], [0.152, 4.207, 12.501], [0.075, 0.227, 12.734], [-4.213, 8.037, 12.958], [-1.938, 6.181, 12.924], [-2.015, 2.249, 13.018], [-2.128, 10.126, 13.135], [-8.366, 8.114, 13.218], [2.184, 2.266, 13.405], [-8.445, 12.354, 13.542], [-6.331, 14.48, 13.562], [-6.23, 10.256, 13.253], [-1.934, 4.594, 15.521], [-8.357, 15.285, 15.58], [1.634, 5.391, 15.744], [-1.134, 7.94, 15.164], [-3.048, 10.475, 15.984], [-6.0, 12.985, 16.299], [-6.684, 9.589, 15.908], [-11.626, 14.448, 16.369], [-0.376, 4.411, 18.855], [-3.795, 7.214, 17.288], [-5.178, 10.264, 18.387], [-9.048, 12.045, 17.413], [2.772, 5.398, 19.254], [0.149, 7.741, 18.218], [-1.973, 10.026, 19.622], [-3.888, 13.102, 19.162], [-7.839, 15.27, 18.66], [-0.517, 2.825, 22.314], [-2.927, 6.182, 20.478], [-4.903, 9.429, 21.256], [-7.217, 12.484, 20.439], [-8.111, 15.968, 22.249]]}}, {"contact_face": "(10-10)", "contact_strains_percent": [1.8, -1.3], "area_angstrom2": 104.6, "formula": "As32Ga48Gd45Sb24", "electron_barrier_eV": -0.12, "hole_barrier_eV": 0.53, "interface_energy_J_per_m2": -3.07, "depth_of_the_deepest_atom_whose_bonding_differs_from_the_bulks_angstrom": 5.7, "k_mesh": [4, 2, 1], "largest_force_eV_per_angstrom": 0.079, "relaxation_settled": true, "thickest_mixed_layer_angstrom": 7.9, "contact_atoms": 45, "contact_atoms_over_3.6_angstrom_from_the_semiconductors": 4, "structure_from_the_learned_potential": {"lattice_angstrom": [[4.176, 8.351, 0.0], [-8.351, 8.351, 0.0], [2.288, 1.135, 38.007]], "species": ["Gd", "As", "As", "As", "Sb", "Gd", "Gd", "Gd", "As", "Gd", "As", "As", "As", "Gd", "Gd", "Ga", "Gd", "As", "Ga", "Gd", "Ga", "Ga", "Gd", "Ga", "Gd", "Gd", "Gd", "Sb", "Ga", "Sb", "Sb", "Sb", "Sb", "Ga", "Ga", "Ga", "Ga", "Ga", "Ga", "As", "As", "As", "As", "As", "As", "Ga", "Ga", "Ga", "Ga", "Ga", "Ga", "Sb", "Sb", "Sb", "Sb", "Sb", "Sb", "Ga", "Ga", "Ga", "Ga", "Ga", "Ga", "As", "As", "As", "As", "As", "As", "Ga", "Ga", "Ga", "Ga", "Ga", "Ga", "Sb", "Sb", "Sb", "Sb", "Sb", "Sb", "Ga", "Ga", "Ga", "Ga", "Ga", "Ga", "As", "As", "As", "As", "As", "As", "Ga", "Ga", "Ga", "Ga", "Ga", "Ga", "Sb", "Sb", "Sb", "Sb", "Sb", "Sb", "Gd", "Ga", "Ga", "Ga", "Ga", "Ga", "Gd", "Gd", "Ga", "Gd", "As", "Gd", "Gd", "As", "Gd", "As", "As", "As", "As", "Gd", "Gd", "Gd", "Gd", "Gd", "Gd", "Gd", "Gd", "Gd", "Gd", "Gd", "Gd", "Gd", "Gd", "Gd", "Gd", "Gd", "Gd", "Gd", "Gd", "Gd", "Gd", "Gd", "Gd", "Gd"], "cartesian_positions_angstrom": [[-6.044, 13.719, -18.31], [-0.498, 6.256, -18.494], [-8.755, 7.981, -17.24], [-2.124, 9.457, -18.102], [-2.991, 3.531, -17.025], [-6.416, 8.638, -15.595], [-1.288, 10.039, -15.331], [-0.483, 5.398, -15.79], [-6.723, 11.708, -15.48], [-5.186, 14.545, -15.054], [-2.67, 12.63, -15.364], [-3.836, 8.053, -14.463], [0.62, 7.88, -14.906], [-1.517, 1.85, -14.717], [-4.117, 5.064, -14.339], [-8.204, 8.281, -13.354], [-4.323, 10.963, -13.542], [-1.514, 4.557, -13.344], [0.571, 10.058, -12.861], [-1.581, 7.419, -12.664], [-4.662, 14.145, -12.323], [-2.353, 13.166, -12.745], [-5.841, 7.672, -11.957], [-1.798, 10.659, -12.312], [2.38, 8.258, -11.166], [1.114, 4.103, -12.424], [-1.919, 3.88, -10.604], [-5.138, 10.521, -10.54], [0.354, 1.961, -10.452], [-3.763, 6.309, -10.409], [-0.186, 10.382, -10.159], [0.205, 6.258, -10.319], [-3.669, 14.629, -9.973], [0.028, 0.209, -8.668], [-4.293, 8.397, -8.794], [0.285, 3.938, -8.709], [-4.224, 12.417, -8.706], [-0.052, 12.621, -8.612], [-0.071, 8.24, -8.572], [-2.125, 12.472, -7.291], [-6.28, 8.352, -7.268], [-6.187, 12.546, -7.198], [2.074, 8.396, -7.298], [-2.03, 4.193, -7.356], [-2.194, 8.382, -7.328], [-2.073, 10.417, -5.892], [-6.275, 6.243, -5.91], [-6.254, 10.427, -5.877], [2.094, 6.32, -5.89], [2.08, 10.486, -5.921], [-2.102, 6.285, -5.938], [0.0, 10.439, -4.326], [-4.176, 6.264, -4.326], [-4.176, 10.439, -4.326], [-4.176, 14.615, -4.326], [0.0, 2.088, -4.326], [0.0, 6.264, -4.326], [-4.176, 4.176, -2.748], [-4.176, 8.351, -2.748], [-4.176, 12.527, -2.748], [0.0, 0.0, -2.748], [0.0, 4.176, -2.748], [0.0, 8.351, -2.748], [-2.088, 12.527, -1.374], [-6.264, 8.351, -1.374], [-6.264, 12.527, -1.374], [2.088, 8.351, -1.374], [-2.088, 4.176, -1.374], [-2.088, 8.351, -1.374], [-2.088, 10.439, 0.0], [-6.264, 6.264, 0.0], [-6.264, 10.439, 0.0], [2.088, 6.264, 0.0], [2.088, 10.439, 0.0], [-2.088, 6.264, 0.0], [0.0, 10.439, 1.579], [-4.176, 6.264, 1.579], [-4.176, 10.439, 1.579], [-4.176, 14.615, 1.579], [0.0, 2.088, 1.579], [0.0, 6.264, 1.579], [-4.176, 4.176, 3.158], [-4.176, 8.351, 3.158], [-4.176, 12.527, 3.158], [0.0, 0.0, 3.158], [0.0, 4.176, 3.158], [0.0, 8.351, 3.158], [-2.088, 12.527, 4.531], [-6.264, 8.351, 4.531], [-6.264, 12.527, 4.531], [2.088, 8.351, 4.531], [-2.088, 4.176, 4.531], [-2.088, 8.351, 4.531], [-2.209, 10.561, 6.137], [-6.325, 6.251, 5.781], [-6.239, 10.468, 5.934], [2.036, 6.249, 5.922], [1.928, 10.429, 5.888], [-1.97, 6.259, 5.815], [-4.177, 6.366, 7.234], [-0.107, 2.22, 7.338], [-4.15, 14.567, 7.46], [0.222, 10.382, 7.958], [0.033, 6.346, 7.709], [-4.718, 10.367, 8.223], [-2.154, 8.52, 8.179], [-0.002, 0.078, 8.868], [-1.084, 4.181, 8.985], [-3.723, 4.583, 9.046], [1.648, 8.29, 9.349], [-3.75, 12.779, 9.367], [-5.363, 7.633, 9.745], [1.045, 2.517, 10.24], [-1.658, 13.248, 10.808], [0.916, 11.059, 11.086], [-2.598, 7.79, 10.958], [-0.119, 5.985, 11.03], [-3.719, 10.514, 11.233], [-5.54, 13.078, 11.398], [-4.369, 15.72, 11.531], [1.299, 8.334, 12.007], [-0.858, 3.519, 12.324], [-6.014, 9.056, 12.232], [-1.493, 11.474, 12.674], [-4.322, 6.664, 13.021], [-1.11, 8.606, 13.436], [-6.69, 11.548, 13.65], [-3.471, 13.253, 13.844], [2.55, 9.816, 14.142], [1.712, 6.59, 14.471], [-1.347, 4.974, 14.762], [-6.954, 8.164, 14.778], [-3.845, 10.006, 14.893], [-0.353, 11.786, 15.216], [0.079, 2.55, 16.824], [-2.726, 7.422, 16.698], [-5.077, 12.53, 16.733], [0.567, 9.099, 17.182], [-1.717, 14.111, 17.094], [-5.678, 9.14, 17.915], [0.284, 5.684, 17.914], [-2.32, 10.65, 18.053], [3.449, 7.678, 17.131], [-2.822, 4.148, 18.261], [2.396, 3.573, 20.04], [-0.997, 8.158, 20.534], [-2.014, 12.282, 20.89], [3.18, 9.776, 20.242], [-4.383, 6.913, 20.207]]}, "structure_relaxed_in_r2scan": {"lattice_angstrom": [[4.176, 8.351, 0.0], [-8.351, 8.351, 0.0], [2.284, 1.201, 38.074]], "species": ["Gd", "As", "As", "As", "Sb", "Gd", "Gd", "Gd", "As", "Gd", "As", "As", "As", "Gd", "Gd", "Ga", "Gd", "As", "Ga", "Gd", "Ga", "Ga", "Gd", "Ga", "Gd", "Gd", "Gd", "Sb", "Ga", "Sb", "Sb", "Sb", "Sb", "Ga", "Ga", "Ga", "Ga", "Ga", "Ga", "As", "As", "As", "As", "As", "As", "Ga", "Ga", "Ga", "Ga", "Ga", "Ga", "Sb", "Sb", "Sb", "Sb", "Sb", "Sb", "Ga", "Ga", "Ga", "Ga", "Ga", "Ga", "As", "As", "As", "As", "As", "As", "Ga", "Ga", "Ga", "Ga", "Ga", "Ga", "Sb", "Sb", "Sb", "Sb", "Sb", "Sb", "Ga", "Ga", "Ga", "Ga", "Ga", "Ga", "As", "As", "As", "As", "As", "As", "Ga", "Ga", "Ga", "Ga", "Ga", "Ga", "Sb", "Sb", "Sb", "Sb", "Sb", "Sb", "Gd", "Ga", "Ga", "Ga", "Ga", "Ga", "Gd", "Gd", "Ga", "Gd", "As", "Gd", "Gd", "As", "Gd", "As", "As", "As", "As", "Gd", "Gd", "Gd", "Gd", "Gd", "Gd", "Gd", "Gd", "Gd", "Gd", "Gd", "Gd", "Gd", "Gd", "Gd", "Gd", "Gd", "Gd", "Gd", "Gd", "Gd", "Gd", "Gd", "Gd", "Gd"], "cartesian_positions_angstrom": [[-5.866, 14.002, -18.493], [-0.48, 6.163, -18.53], [-8.809, 8.162, -17.264], [-2.177, 9.404, -18.138], [-3.037, 3.565, -17.024], [-6.393, 8.718, -15.718], [-1.376, 9.933, -15.378], [-0.484, 5.464, -15.773], [-6.741, 11.735, -15.434], [-5.143, 14.53, -15.142], [-2.69, 12.59, -15.381], [-3.837, 7.973, -14.473], [0.678, 7.884, -14.874], [-1.425, 1.884, -14.776], [-4.123, 5.018, -14.33], [-8.179, 8.244, -13.42], [-4.351, 10.878, -13.599], [-1.507, 4.572, -13.327], [0.612, 10.044, -12.897], [-1.568, 7.449, -12.578], [-4.656, 14.14, -12.352], [-2.398, 13.16, -12.795], [-5.851, 7.658, -11.971], [-1.767, 10.683, -12.373], [2.411, 8.257, -11.207], [1.124, 4.125, -12.411], [-1.951, 3.832, -10.616], [-5.116, 10.488, -10.501], [0.405, 2.011, -10.366], [-3.752, 6.303, -10.36], [-0.216, 10.325, -10.205], [0.268, 6.206, -10.24], [-3.634, 14.603, -9.987], [0.039, 0.192, -8.658], [-4.293, 8.383, -8.762], [0.231, 3.919, -8.632], [-4.27, 12.42, -8.708], [-0.09, 12.576, -8.627], [-0.087, 8.223, -8.582], [-2.158, 12.468, -7.291], [-6.288, 8.341, -7.242], [-6.201, 12.541, -7.17], [2.062, 8.387, -7.31], [-2.069, 4.18, -7.339], [-2.196, 8.375, -7.302], [-2.073, 10.419, -5.893], [-6.278, 6.229, -5.908], [-6.252, 10.421, -5.872], [2.096, 6.326, -5.894], [2.08, 10.467, -5.923], [-2.108, 6.265, -5.937], [0.0, 10.439, -4.326], [-4.176, 6.264, -4.326], [-4.176, 10.439, -4.326], [-4.176, 14.615, -4.326], [0.0, 2.088, -4.326], [0.0, 6.264, -4.326], [-4.176, 4.176, -2.748], [-4.176, 8.351, -2.748], [-4.176, 12.527, -2.748], [0.0, 0.0, -2.748], [0.0, 4.176, -2.748], [0.0, 8.351, -2.748], [-2.088, 12.527, -1.374], [-6.264, 8.351, -1.374], [-6.264, 12.527, -1.374], [2.088, 8.351, -1.374], [-2.088, 4.176, -1.374], [-2.088, 8.351, -1.374], [-2.088, 10.439, 0.0], [-6.264, 6.264, 0.0], [-6.264, 10.439, 0.0], [2.088, 6.264, 0.0], [2.088, 10.439, 0.0], [-2.088, 6.264, 0.0], [0.0, 10.439, 1.579], [-4.176, 6.264, 1.579], [-4.176, 10.439, 1.579], [-4.176, 14.615, 1.579], [0.0, 2.088, 1.579], [0.0, 6.264, 1.579], [-4.176, 4.176, 3.158], [-4.176, 8.351, 3.158], [-4.176, 12.527, 3.158], [0.0, 0.0, 3.158], [0.0, 4.176, 3.158], [0.0, 8.351, 3.158], [-2.088, 12.527, 4.531], [-6.264, 8.351, 4.531], [-6.264, 12.527, 4.531], [2.088, 8.351, 4.531], [-2.088, 4.176, 4.531], [-2.088, 8.351, 4.531], [-2.166, 10.567, 6.123], [-6.33, 6.25, 5.801], [-6.186, 10.476, 5.926], [1.978, 6.238, 5.949], [1.949, 10.43, 5.908], [-1.967, 6.242, 5.814], [-4.172, 6.307, 7.224], [-0.039, 2.243, 7.287], [-4.19, 14.546, 7.462], [0.256, 10.292, 7.984], [-0.057, 6.27, 7.68], [-4.681, 10.399, 8.207], [-2.158, 8.524, 8.184], [0.245, 0.077, 8.762], [-1.153, 4.069, 9.012], [-3.809, 4.477, 8.998], [2.2, 9.142, 9.644], [-3.737, 12.795, 9.396], [-5.277, 7.653, 9.745], [1.019, 2.539, 10.268], [-1.661, 13.264, 10.89], [1.028, 11.313, 11.301], [-2.56, 7.801, 10.975], [-0.096, 6.091, 10.901], [-3.696, 10.507, 11.24], [-5.558, 13.069, 11.464], [-4.312, 15.684, 11.424], [1.357, 8.404, 11.929], [-0.662, 3.698, 12.428], [-6.029, 9.026, 12.283], [-1.529, 11.494, 12.768], [-4.285, 6.7, 13.089], [-1.007, 8.691, 13.479], [-6.598, 11.474, 13.778], [-3.474, 13.338, 13.868], [2.596, 9.823, 14.167], [1.68, 6.536, 14.316], [-1.424, 5.078, 14.728], [-6.979, 8.145, 14.926], [-3.762, 10.044, 14.923], [-0.236, 11.937, 15.292], [-0.036, 2.513, 16.845], [-2.695, 7.438, 16.684], [-4.966, 12.576, 16.759], [0.556, 9.149, 17.189], [-1.589, 14.224, 17.146], [-5.544, 9.377, 17.969], [0.337, 5.662, 17.775], [-2.258, 10.712, 18.072], [3.288, 7.537, 17.03], [-2.773, 4.261, 18.425], [2.298, 3.872, 20.07], [-0.995, 8.105, 20.512], [-2.102, 12.455, 20.835], [3.096, 9.851, 20.301], [-4.372, 7.078, 20.302]]}}], "notes_on_the_results": {"notes": ["in cells 1 and 2 the two interfaces together are rich in the semiconductor's anions, as the search could choose among a face's endings and add atoms; a real contact with fewer to draw on could have another barrier", "at electron barriers under 0.19 eV the Fermi level is inside r²SCAN's own conduction band, whose electrons may hold the barrier up", "in all of its cells the two crystals have mixed, so the interface isn't abrupt: the barrier there is that of the mixed layer found, and not of the contact's own crystal and face, and the interface energy includes the heat of that reaction, as far as this thin cell and short search let it go", "the search could add or remove atoms at the chemical potentials given, as if from a reservoir, and the interface energy includes what that gained; had the two crystals been their only source, with pure elements left over or the alloy's proportions shifted, the same cells would give −3.13 J/m², or less if those elements reacted in turn", "in cell 1 the thin contact has sheared, changed its structure or lost its order, as most atoms in its middle have left its crystal's sites, and the interface energy includes what that gained", "along (001) this ordered alloy is a stack of pure planes, and the search tried only three of each face's four endings, so which parent compound's layer meets the contact, and a surplus of up to a plane, may come from that limit or from only a slight preference"]}, "run_times": ["structure search with the learned potential PET-MAD, 2 runs (149 to 152 atoms): 607 to 788 s each on 16 vCPUs (AMD EPYC).", "r²SCAN relaxation in our DFT code, 2 runs (149 to 152 atoms): 3,384 to 4,254 s each on 16 vCPUs (AMD EPYC).", "r²SCAN single point in our DFT code, 2 runs (149 to 152 atoms): 420 to 545 s each on 60 vCPUs (AMD EPYC, Intel Xeon)."]}